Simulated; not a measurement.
{"formula": "Rb4KCe3Se8", "space_group": "R-3m", "property": "band gap", "method": {"name": "HSE06, without phonons or spin–orbit coupling", "program": "The DFT code, with its own PAW data", "known_error": "We have no test on such magnets, and in our tests on 44 magnetic insulators of 3d metals HSE06 missed the measured gap by 0.7 eV on average."}, "notes": ["The remaining notes are on the crystal's structure and ground state.", "r²SCAN leaves the 4f electron of trivalent Ce at the Fermi level, which can make an insulator a metal. A partly filled 4f shell has several states in r²SCAN, and a calculation can end in one that is up to 0.1 eV per atom above the lowest.", "r²SCAN+rVV10 can give a metal moments that are too large, or that the real one lacks, and can choose the wrong order."], "caution": "The crystal's structure or ground state is in some doubt; see the notes after the results.", "values": {"band_gap_eV": 1.49, "gap_type": null, "least_direct_gap_eV": null, "sizes_of_the_largest_moments_within_atomic_spheres_μB": {"Ce": 1.0}}, "structure": {"cell": {"a": 8.784, "c": 23.435}, "sites": [["Rb", "3a", 0, 0, 0], ["Rb", "9e", 0.5, 0, 0], ["K", "3b", 0, 0, 0.5], ["Ce", "9d", 0.5, 0, 0.5], ["Se", "6c", 0, 0, 0.2334], ["Se", "18h", 0.1531, 0.8469, 0.1004]], "relaxed_in": "r²SCAN+rVV10", "starting_structure": "a calculated one from the Alexandria database"}, "ground_state": {"method": "r²SCAN+rVV10", "program": "dft", "energy_above_hull_meV_per_atom": 19, "band_gap_eV": 0.0, "magnetic_order": "ferromagnetic", "kind_of_order_is_decided_in_this_method": false}, "notes_on_the_results": {"notes": ["By itself the majority spin has a gap of 1.49 eV, and the minority spin one of 1.51.", "The band edges were sought over the whole zone, but the least direct gap wasn't.", "HSE06's state is the lowest that the DFT code found in a search among other orbitals, spin states and valences, in the ground state's cell and magnetic order.", "It lies 21 meV per atom below the state that HSE06 reaches without a search, which over the whole zone has no gap, or one under 0.05 eV.", "That search began from unequal moments on like atoms, after one from the ground state's moments had ended higher.", "Atoms of Ce whose moments are alike in size in r²SCAN+rVV10, at about 0.43 μB, have from 0.00 to 1.00 μB in it.", "Its electrons have less symmetry than the structure, which wasn't relaxed in that state.", "A distortion would probably widen the gap.", "The search can miss a lower state, and doesn't try orders of the charges or orbitals that need a larger cell.", "The gap is from a k-mesh of 27 points, and changes by under 1% on one of 64.", "The structure was relaxed as a metal's, since r²SCAN+rVV10 leaves it no gap.", "The remaining notes are on the crystal's structure and ground state.", "The magnetic order is undecided, since the lowest states are too close to rank with confidence.", "The ground state's Fermi level lies less than 0.1 eV above a gap of about 0.6 eV, with 1 electron between them for every 16 atoms, and less than 0.1 eV below a gap of about 0.4 eV, with 2 holes between them for every 16 atoms."]}, "run_times": {"this_property": ["HSE06 single point (16 atoms, 3×3×3 k-mesh, spin-polarised): 73 s on 16 vCPUs (Intel Xeon).", "HSE06 first search for a lower state of the electrons (16 atoms, 3×3×3 k-mesh, spin-polarised): 17 min on 16 vCPUs (Intel Xeon).", "HSE06 single point from unequal moments, 2 runs (16 atoms, 3×3×3 k-mesh, spin-polarised): 35 to 49 s each on 16 vCPUs (Intel Xeon).", "HSE06 search for a lower state of the electrons (16 atoms, 3×3×3 k-mesh, spin-polarised): 4.4 min on 16 vCPUs (Intel Xeon).", "HSE06 single point with a search for the band edges (16 atoms, 3×3×3 k-mesh, spin-polarised): 21 s on 16 vCPUs (Intel Xeon).", "HSE06 single point with a search for the band edges, on a denser k-mesh (16 atoms, 4×4×4 k-mesh, spin-polarised): 63 s on 16 vCPUs (Intel Xeon).", "HSE06 single point, repeated for the band edges of the state without a search (16 atoms, 3×3×3 k-mesh, spin-polarised): 3.2 min on 16 vCPUs (Intel Xeon).", "HSE06 single point for the band edges of the state without a search (16 atoms, 3×3×3 k-mesh, spin-polarised): 32 s on 16 vCPUs (Intel Xeon).", "Together these used 7.7 vCPU-hours."]}}